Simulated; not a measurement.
{"material": "amorphous SiO₂/largely crystalline HfO₂ with an oxide layer of 75% Sn and 25% Na", "family": "dipole layers between amorphous silica and largely crystalline hafnia", "design": {"dopant": "Na", "codopant": "Sn", "share": 75}, "added_cations_1e14_per_cm2": {"Na": 1.81, "Sn": 5.44}, "method": "Learned potentials made this structure. NEP89 quenched the two films, and PET-MAD relaxed them, and then, with every mass set to 25 u, melted the middle of the stack at 5000 K, held it at 3200 K for 4.5 ps, cooled it to 1400 K in 9 ps and then to 100 K, and relaxed it. r²SCAN at 500 eV (PAW, Γ point, dipole correction) then relaxed it for up to 12 steps, towards 0.12 eV/Å. Atoms tagged 0 stayed where the potentials put them, and those tagged 2 moved as one body. The undoped stacks' and crystalline oxides' values were calculated beforehand in the DFT code, with the same PAW files. A threshold shift is the vacuum step of a blank, which is the same stack with a layer of HfO₂, less this stack's.", "check_against_measurements": "This method missed its check: for six elements, differences between mean shifts were 0.32 V off, where 0.25 was allowed and predicting no change gives 0.44. That supports a large change's direction, and not its size. The other quantities are unchecked. No measured shift was compared for Na. No measured shift was compared for Sn.", "limits": "There is no silicon channel, gate metal or fixed charge, and the layer was put at the interface by hand. The potentials have no explicit long-range electrostatics. PET-MAD's energies favour large dipoles more than r²SCAN's do, so it probably exaggerates differences between layers. The slab's free faces can set its gap. The melt's height is fixed by an assumed volume for each oxide, which the added thickness mostly repeats.", "note": "This is one small glass. Its step scatters from glass to glass by 0.6 to 1.2 V, depending on the layer, so only the mean of many is a prediction. A state's shares are as the DFT code divides it among the atoms, and another division would give other shares.", "zero_of_the_shifts": "The blank only adds HfO₂ to HfO₂, which should shift nothing, yet its vacuum step lies 0.26 ± 0.05 V from that of the stack with no layer, for an unknown cause. So the zero of these shifts is unsure by about that much, and those from the blank were mostly more negative than the measured ones.", "threshold_shift_of_all_cells_V": {"mean": -0.454, "standard_error": 0.077, "cells": 123, "mean_from_the_stack_with_no_layer": -0.196}, "r2SCAN": {"vacuum_step_hafnia_less_silica_eV": -1.383, "slab_gap_eV": 2.977, "highest_filled_state_shares": {"O": 0.95, "Si": 0.05, "Hf": 0.0, "Sn": 0.0, "Na": 0.0}, "lowest_empty_state_shares": {"O": 0.6, "Si": 0.03, "Hf": 0.04, "Sn": 0.33, "Na": 0.01}, "threshold_shift_V": -0.479, "largest_force_left_eV_per_angstrom": 0.468, "dopants": {"Na": {"effective_coordination_number": 4.89, "oxygen_bond_angstrom": 2.404, "share_of_its_oxygens_on_Si": 0.64, "share_of_its_oxygens_on_Hf": 0.27}, "Sn": {"effective_coordination_number": 5.21, "oxygen_bond_angstrom": 2.037, "share_of_its_oxygens_on_Si": 0.28, "share_of_its_oxygens_on_Hf": 0.64}}, "Si_O_Si_bridges": 46, "oxygens_on_one_Si": 6, "O_O_bonds": 0}, "structure_from_the_learned_potentials": {"cell_angstrom": [10.5, 10.5, 29.0], "elements": "O O O O Si O Si O O O O O Si O O Si Si Si O Si Si O O O Si O Si O O Si O O O Si O O O O O Si Si O O Si O O O O O Si Si O O O O O O Si Si O Si O O O Si Si O O Si O O Si O Hf Hf O O O O O O O O O O O O Hf O O Hf Hf O O O Hf Hf O O Hf O Hf Hf O Hf Hf Hf Hf O O Hf O Hf O O O O O O O O O O Hf O O O O Hf Hf Hf Hf O O O O Hf O Hf O O Hf O O O Sn Sn Sn O O Na O O O O O Sn Sn O Sn O O O O Na", "tags": "010011110010000101000110111100010010000011101100100010111111000110101101212112222211122112221222111211121121112222121111211121222112122222212111111111111111111111111", "positions_angstrom": [[7.958, 3.794, 7.787], [6.342, 8.677, 10.12], [5.118, 6.359, 5.487], [9.864, 5.05, 6.236], [2.96, 9.495, 9.939], [0.937, 2.776, 10.002], [3.778, 4.587, 10.99], [6.93, 9.892, 12.333], [9.252, 0.925, 7.939], [0.346, 1.408, 5.806], [4.673, 3.339, 11.642], [6.62, 9.999, 7.801], [1.799, 3.466, 8.75], [5.679, 4.941, 7.576], [5.818, 0.955, 5.628], [0.765, 7.989, 11.799], [1.825, 1.175, 6.483], [5.758, 8.928, 11.614], [1.164, 7.209, 6.694], [4.845, 2.131, 6.179], [5.746, 4.946, 5.943], [6.524, 3.429, 9.835], [6.877, 2.098, 12.153], [1.703, 10.051, 6.489], [1.07, 1.264, 10.588], [3.212, 9.187, 15.631], [6.483, 6.195, 11.189], [6.924, 4.813, 11.978], [5.318, 7.782, 7.817], [0.31, 5.913, 7.268], [3.46, 8.271, 6.142], [2.679, 4.887, 12.125], [8.858, 8.914, 8.968], [5.643, 9.071, 8.75], [4.269, 9.455, 11.493], [2.117, 8.838, 8.568], [7.311, 4.863, 5.479], [4.976, 3.59, 5.427], [1.847, 2.175, 7.771], [2.095, 8.552, 6.969], [9.091, 7.361, 9.549], [0.257, 0.252, 14.679], [7.946, 0.618, 10.249], [9.296, 1.217, 6.309], [1.008, 6.933, 12.991], [3.13, 4.041, 9.574], [4.357, 10.012, 9.068], [9.771, 6.56, 8.294], [7.719, 6.56, 10.132], [6.4, 3.652, 8.26], [5.002, 7.804, 6.217], [8.697, 2.614, 5.733], [10.131, 7.397, 10.778], [8.28, 0.032, 5.76], [10.444, 0.236, 10.079], [9.023, 0.903, 12.773], [4.946, 5.761, 10.662], [9.081, 10.498, 9.24], [7.727, 0.742, 11.834], [0.038, 9.271, 12.532], [6.719, 10.214, 6.164], [3.318, 1.574, 5.905], [5.481, 2.404, 7.689], [1.024, 1.265, 12.247], [0.012, 0.276, 13.073], [8.514, 4.124, 6.291], [2.483, 0.561, 10.264], [6.064, 8.851, 5.539], [6.283, 3.416, 11.42], [6.196, 7.448, 12.279], [1.253, 4.799, 8.001], [4.225, 10.366, 15.234], [6.385, 2.49, 21.749], [8.782, 9.616, 19.427], [7.85, 2.487, 23.142], [5.77, 3.563, 15.608], [2.541, 4.297, 18.938], [1.132, 5.99, 21.752], [1.132, 9.494, 21.749], [1.134, 2.493, 21.759], [9.108, 9.503, 21.552], [3.896, 7.744, 23.508], [7.801, 0.907, 19.652], [2.553, 2.187, 17.45], [3.561, 1.229, 14.612], [6.702, 4.235, 23.571], [3.859, 9.504, 21.553], [1.415, 4.167, 17.223], [7.803, 7.761, 19.737], [3.894, 4.242, 23.519], [5.272, 7.738, 22.043], [7.854, 5.987, 23.141], [5.114, 7.616, 19.957], [1.457, 7.742, 23.561], [9.11, 2.491, 21.56], [5.266, 0.74, 22.041], [6.374, 7.712, 18.272], [0.106, 7.864, 16.466], [2.549, 7.564, 19.733], [0.016, 0.743, 22.044], [5.04, 0.688, 19.713], [6.352, 0.937, 18.141], [3.524, 9.412, 19.46], [6.707, 7.738, 23.567], [3.856, 5.922, 19.377], [6.784, 4.324, 17.216], [7.854, 9.492, 23.138], [3.715, 2.588, 19.412], [1.89, 9.473, 18.132], [2.625, 6.418, 17.395], [2.604, 5.99, 23.138], [6.381, 9.489, 21.753], [2.603, 2.491, 23.146], [9.142, 4.242, 23.515], [10.317, 0.8, 19.885], [1.45, 0.74, 23.57], [5.271, 5.902, 17.825], [6.019, 7.674, 16.012], [8.663, 7.817, 14.851], [10.134, 4.26, 20.011], [9.141, 0.739, 23.516], [0.013, 5.722, 17.899], [4.857, 4.245, 20.02], [9.001, 5.953, 19.434], [6.699, 0.74, 23.567], [0.056, 2.696, 17.86], [3.892, 0.743, 23.515], [1.454, 4.244, 23.573], [0.019, 7.743, 22.039], [8.992, 2.657, 19.318], [1.081, 0.854, 18.295], [0.018, 4.239, 22.047], [5.099, 2.742, 17.943], [9.109, 5.993, 21.555], [9.146, 7.744, 23.508], [3.862, 5.988, 21.555], [2.603, 9.495, 23.136], [3.859, 2.495, 21.561], [5.266, 4.236, 22.046], [7.962, 6.435, 17.584], [6.383, 5.986, 21.756], [3.987, 7.442, 16.201], [7.662, 2.392, 17.572], [2.539, 0.847, 19.682], [8.264, 4.56, 15.859], [2.06, 5.531, 13.935], [1.147, 7.574, 18.232], [6.898, 8.801, 14.646], [9.869, 10.21, 17.667], [7.932, 10.363, 15.293], [3.662, 1.126, 12.313], [7.223, 9.561, 17.995], [7.755, 4.346, 19.146], [2.665, 3.975, 15.564], [5.242, 9.71, 14.138], [2.055, 8.531, 10.993], [9.383, 6.188, 16.023], [9.67, 9.518, 15.796], [3.618, 6.48, 14.571], [4.098, 2.602, 16.02], [0.568, 5.207, 15.342], [10.266, 7.84, 19.688], [5.083, 0.58, 16.467], [4.553, 8.737, 17.888], [7.832, 2.359, 14.945]]}, "structure_after_r2SCAN": {"cell_angstrom": [10.5, 10.5, 29.0], "elements": "O O O O Si O Si O O O O O Si O O Si Si Si O Si Si O O O Si O Si O O Si O O O Si O O O O O Si Si O O Si O O O O O Si Si O O O O O O Si Si O Si O O O Si Si O O Si O O Si O Hf Hf O O O O O O O O O O O O Hf O O Hf Hf O O O Hf Hf O O Hf O Hf Hf O Hf Hf Hf Hf O O Hf O Hf O O O O O O O O O O Hf O O O O Hf Hf Hf Hf O O O O Hf O Hf O O Hf O O O Sn Sn Sn O O Na O O O O O Sn Sn O Sn O O O O Na", "tags": "010011110010000101000110111100010010000011101100100010111111000110101101212112222211122112221222111211121121112222121111211121222112122222212111111111111111111111111", "positions_angstrom": [[7.958, 3.794, 7.787], [6.146, 8.592, 10.188], [5.118, 6.359, 5.487], [9.864, 5.05, 6.236], [2.962, 9.526, 9.94], [0.914, 2.816, 9.985], [3.799, 4.64, 10.816], [6.902, 10.047, 12.083], [9.252, 0.925, 7.939], [0.346, 1.408, 5.806], [4.689, 3.48, 11.611], [6.62, 9.999, 7.801], [1.799, 3.466, 8.75], [5.679, 4.941, 7.576], [5.818, 0.955, 5.628], [0.724, 8.02, 11.786], [1.825, 1.175, 6.483], [5.589, 9.073, 11.71], [1.164, 7.209, 6.694], [4.845, 2.131, 6.179], [5.746, 4.946, 5.943], [6.518, 3.501, 9.834], [6.919, 2.224, 12.11], [1.703, 10.051, 6.489], [1.044, 1.282, 10.515], [3.195, 9.026, 15.008], [6.464, 6.316, 11.083], [6.916, 4.967, 11.927], [5.318, 7.782, 7.817], [0.31, 5.913, 7.268], [3.46, 8.271, 6.142], [2.521, 4.865, 11.749], [8.858, 8.914, 8.968], [5.643, 9.071, 8.75], [4.093, 9.551, 11.388], [2.117, 8.838, 8.568], [7.311, 4.863, 5.479], [4.976, 3.59, 5.427], [1.847, 2.175, 7.771], [2.095, 8.552, 6.969], [9.092, 7.374, 9.527], [0.216, 0.357, 14.594], [7.922, 0.752, 10.112], [9.296, 1.217, 6.309], [1.036, 6.927, 12.915], [3.225, 3.977, 9.426], [4.357, 10.012, 9.068], [9.771, 6.56, 8.294], [7.704, 6.606, 10.042], [6.4, 3.652, 8.26], [5.002, 7.804, 6.217], [8.697, 2.614, 5.733], [10.064, 7.43, 10.802], [8.28, 0.032, 5.76], [10.398, 0.236, 10.102], [9.056, 0.993, 12.608], [4.926, 5.87, 10.578], [9.059, 10.504, 9.219], [7.728, 0.866, 11.698], [-0.004, 9.27, 12.631], [6.719, 10.214, 6.164], [3.318, 1.574, 5.905], [5.481, 2.404, 7.689], [1.067, 1.289, 12.163], [0.025, 0.357, 12.98], [8.514, 4.124, 6.291], [2.438, 0.617, 10.097], [6.064, 8.851, 5.539], [6.305, 3.55, 11.42], [6.251, 7.524, 12.274], [1.253, 4.799, 8.001], [4.248, 10.158, 14.594], [6.346, 2.288, 21.14], [8.728, 9.397, 18.848], [7.81, 2.286, 22.533], [5.715, 3.391, 15.021], [2.502, 4.077, 18.336], [1.092, 5.789, 21.143], [1.093, 9.293, 21.14], [1.095, 2.292, 21.15], [9.068, 9.302, 20.942], [3.857, 7.542, 22.899], [7.748, 0.701, 19.058], [2.503, 1.964, 16.811], [3.62, 1.03, 13.975], [6.663, 4.034, 22.962], [3.82, 9.303, 20.943], [1.354, 3.886, 16.66], [7.764, 7.538, 19.179], [3.855, 4.04, 22.91], [5.233, 7.537, 21.433], [7.815, 5.786, 22.532], [5.063, 7.41, 19.353], [1.418, 7.541, 22.952], [9.071, 2.29, 20.95], [5.227, 0.539, 21.432], [6.354, 7.498, 17.714], [0.167, 7.601, 15.871], [2.514, 7.364, 19.154], [-0.023, 0.542, 21.435], [4.984, 0.494, 19.113], [6.317, 0.707, 17.55], [3.482, 9.225, 18.864], [6.668, 7.537, 22.958], [3.817, 5.708, 18.79], [6.726, 4.12, 16.633], [7.815, 9.29, 22.529], [3.668, 2.375, 18.816], [1.866, 9.248, 17.523], [2.617, 6.24, 16.813], [2.565, 5.789, 22.529], [6.342, 9.288, 21.143], [2.564, 2.29, 22.537], [9.103, 4.041, 22.906], [10.275, 0.601, 19.268], [1.411, 0.539, 22.961], [5.247, 5.687, 17.266], [6.001, 7.406, 15.513], [8.727, 7.436, 14.27], [10.093, 4.036, 19.401], [9.102, 0.538, 22.907], [0.002, 5.495, 17.34], [4.816, 4.027, 19.407], [8.967, 5.729, 18.848], [6.66, 0.539, 22.958], [-0.012, 2.454, 17.255], [3.853, 0.542, 22.906], [1.414, 4.043, 22.964], [-0.02, 7.542, 21.43], [8.94, 2.436, 18.721], [1.019, 0.612, 17.66], [-0.021, 4.038, 21.438], [5.043, 2.505, 17.331], [9.07, 5.792, 20.946], [9.107, 7.543, 22.899], [3.822, 5.786, 20.946], [2.564, 9.293, 22.527], [3.82, 2.294, 20.951], [5.227, 4.035, 21.437], [7.968, 6.255, 17.01], [6.344, 5.785, 21.147], [3.963, 7.301, 15.665], [7.61, 2.169, 16.972], [2.472, 0.65, 19.052], [8.233, 4.331, 15.32], [2.067, 5.368, 13.601], [1.12, 7.355, 17.668], [6.959, 8.357, 14.126], [9.823, 9.887, 17.129], [7.947, 9.947, 14.75], [3.755, 1.36, 11.808], [7.178, 9.341, 17.433], [7.708, 4.138, 18.546], [2.658, 3.777, 15.009], [5.26, 9.342, 13.56], [1.95, 8.622, 10.965], [9.387, 5.925, 15.49], [9.717, 9.22, 15.234], [3.715, 6.273, 14.052], [4.085, 2.375, 15.427], [0.525, 4.899, 14.848], [10.23, 7.62, 19.103], [5.132, 0.348, 15.804], [4.54, 8.587, 17.307], [7.986, 2.117, 14.586]]}, "run_times": ["melt and quench of 2 cells with the learned potential PET-MAD, 64 runs (165 atoms): 2,116 to 9,102 s each on 4 vCPUs (AMD EPYC, Intel Xeon).", "r²SCAN relaxation, 128 runs (165 atoms): 138 to 1,027 s each on 16 vCPUs (AMD EPYC, Intel Xeon).", "HSE06 single point, 4 runs (165 atoms): 750 to 912 s each on 16 vCPUs (Intel Xeon)."]}